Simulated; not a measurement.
{"material": "amorphous Ca₂Sc₂O₅ on SiGe", "family": "amorphous insulators on silicon, germanium and other cubic channels", "design": {"channel": "SiGe", "host": "Ca", "guest": "Sc", "share": 0.5, "nitrogen": 0}, "what": "one cell of amorphous Ca₂Sc₂O₅", "formula": "Ca24Sc24O60", "method": "Quenched from the melt with the learned potential PET-MAD, which also gave the vibrations, and relaxed with its cell in r²SCAN (our DFT code). The gap with vibrations is from one snapshot, so its difference from the gap at rest is noisy. A gap is at Γ. It passes over one filled level for every 20 anions, and up to as many empty ones that are spread over fewer than ten atoms. Our DFT code is version 0.2.0, and VASP is version 6.6.1, in our patched build r10. PET-MAD gives forces in two ways, as the gradient of its energy and by a quicker direct prediction, which needn't agree with it. This cell was quenched with the gradient, and the glasses in the method's own check against measurements with the direct forces. The optical permittivity is from r²SCAN in VASP.", "check_against_measurements": {"summary": "This method failed its check, against internal photoemission from one group on 12 channels and photoemission from seven groups on silicon. Between channels, a change in the insulator's conduction edge over the channel's valence edge was 0.68 eV off (root mean square), where 0.5 was allowed and predicting no change gives 0.70. A change of insulator was 0.69 eV off for electrons, against 0.64, and 0.87 for holes, against 0.92. Without silica, both were about twice as far off as predicting no change. Against internal photoemission, the conduction edges of insulators other than silica lay 0.5 eV too low on silicon, on average, and 0.5 eV too high on germanium. Barriers for holes were 0.7 eV too high on average, and Al₂O₃'s and HfO₂'s on silicon 0.9 to 2.3 eV too high. Nine of the alloy channels weren't compared, SiGe among them. The channel's gap, which the barrier for electrons subtracts, is unchecked, as are the density, the permittivity and the bonds.", "properties": {}}, "caveats": ["By our own rule, a cell is partly crystallised if its cations' strongest Bragg peak is over half a perfect crystal's. Glassy ones have 0.15 to 0.4 of it, and some lie between.", "The hybrid's gaps of these glasses can miss those of real films by about 2 eV either way. Silica's is 9.9 eV against a measured 8.9 (Afanas'ev and Stesmans, 2000)."], "quench_ps": 13.8, "partly_crystallised": false, "density_g_cm3": 3.186, "optical_permittivity_zz": 3.591, "gap_ev": {"r2scan": 4.136, "hse06": 5.089, "dielectric_dependent_pbe0": 6.073, "dielectric_dependent_pbe0_with_vibrations": 5.818}, "cations": {"Ca": {"anions_around": 5.5, "median_bond_angstrom": 2.363}, "Sc": {"anions_around": 5.292, "median_bond_angstrom": 2.082}}, "largest_force_left_ev_angstrom": 0.03, "structure_from_learned_potential": {"lattice_angstrom": [[11.634, 0.0, 0.0], [0.0, 11.634, 0.0], [0.0, 0.0, 11.634]], "sites_fractional": [["O", 0.0573, 0.4689, 0.8162], ["O", 0.4141, 0.5146, 0.0481], ["O", 0.844, 0.4684, 0.0403], ["Sc", 0.8748, 0.7898, 0.151], ["O", 0.5905, 0.7665, 0.3838], ["O", 0.8877, 0.6697, 0.2814], ["Sc", 0.0518, 0.0034, 0.116], ["Sc", 0.6847, 0.5939, 0.7235], ["Ca", 0.7382, 0.029, 0.1315], ["O", 0.1992, 0.3247, 0.0158], ["Ca", 0.4074, 0.6575, 0.9169], ["O", 0.6311, 0.57, 0.2393], ["O", 0.5874, 0.9968, 0.0266], ["Sc", 0.8377, 0.6086, 0.9346], ["Sc", 0.4174, 0.9126, 0.6558], ["O", 0.7465, 0.8658, 0.241], ["Ca", 0.4161, 0.9326, 0.1016], ["Sc", 0.2054, 0.906, 0.2844], ["O", 0.9635, 0.7944, 0.5276], ["O", 0.5959, 0.6275, 0.8644], ["Ca", 0.8283, 0.1469, 0.4904], ["Ca", 0.452, 0.3127, 0.627], ["Ca", 0.1473, 0.7461, 0.0659], ["Sc", 0.9245, 0.9297, 0.6259], ["O", 0.7487, 0.7002, 0.0617], ["O", 0.6901, 0.1363, 0.3263], ["Ca", 0.2111, 0.9476, 0.8798], ["O", 0.3205, 0.1153, 0.9648], ["O", 0.0413, 0.8539, 0.761], ["O", 0.8951, 0.9312, 0.0374], ["Ca", 0.7957, 0.7557, 0.4344], ["O", 0.9475, 0.4121, 0.5895], ["O", 0.2132, 0.9204, 0.1009], ["O", 0.7685, 0.2581, 0.638], ["Sc", 0.9202, 0.1259, 0.8933], ["O", 0.145, 0.0825, 0.2374], ["Ca", 0.6311, 0.8185, 0.9276], ["O", 0.6119, 0.4423, 0.6601], ["O", 0.0348, 0.2141, 0.7899], ["Ca", 0.4946, 0.0953, 0.892], ["O", 0.8561, 0.1788, 0.076], ["O", 0.769, 0.9621, 0.5443], ["O", 0.2118, 0.9956, 0.438], ["Sc", 0.6712, 0.3205, 0.7766], ["Ca", 0.6744, 0.0414, 0.6966], ["Ca", 0.5658, 0.5494, 0.4201], ["Ca", 0.3774, 0.3815, 0.9255], ["O", 0.8212, 0.2668, 0.8639], ["O", 0.4274, 0.1648, 0.2805], ["O", 0.9699, 0.3667, 0.2432], ["Sc", 0.2099, 0.4509, 0.714], ["O", 0.4884, 0.9735, 0.5093], ["Ca", 0.6433, 0.9598, 0.3944], ["Sc", 0.5733, 0.2584, 0.2983], ["O", 0.4, 0.6208, 0.3678], ["O", 0.1358, 0.5962, 0.178], ["Sc", 0.6226, 0.7351, 0.2051], ["Sc", 0.7742, 0.4096, 0.5564], ["O", 0.2992, 0.4276, 0.5596], ["O", 0.5357, 0.9272, 0.7796], ["Sc", 0.848, 0.2416, 0.2486], ["Sc", 0.0604, 0.675, 0.312], ["Ca", 0.2738, 0.21, 0.1578], ["Ca", 0.0602, 0.437, 0.0882], ["O", 0.0748, 0.074, 0.9617], ["O", 0.3468, 0.1865, 0.5205], ["O", 0.5075, 0.3578, 0.4201], ["O", 0.9255, 0.1134, 0.3238], ["O", 0.6944, 0.3271, 0.1843], ["Sc", 0.941, 0.3618, 0.7599], ["O", 0.8062, 0.4931, 0.7854], ["Ca", 0.8084, 0.4979, 0.2379], ["Sc", 0.9145, 0.8508, 0.8738], ["O", 0.2664, 0.3683, 0.2683], ["O", 0.5076, 0.7607, 0.0823], ["Sc", 0.4184, 0.7842, 0.409], ["O", 0.2699, 0.9831, 0.6982], ["O", 0.7534, 0.5931, 0.5448], ["O", 0.7984, 0.7395, 0.8116], ["Sc", 0.1838, 0.2107, 0.8975], ["Sc", 0.3146, 0.326, 0.4202], ["O", 0.0646, 0.547, 0.4258], ["O", 0.6063, 0.3486, 0.9415], ["Ca", 0.1652, 0.8424, 0.5762], ["O", 0.978, 0.705, 0.9707], ["Sc", 0.078, 0.1078, 0.3972], ["O", 0.15, 0.6227, 0.6478], ["O", 0.3081, 0.5254, 0.8193], ["O", 0.1995, 0.7616, 0.379], ["O", 0.2568, 0.7695, 0.9135], ["O", 0.56, 0.1964, 0.7447], ["Ca", 0.3237, 0.5368, 0.2093], ["Ca", 0.5973, 0.5253, 0.0467], ["Sc", 0.0111, 0.387, 0.4162], ["Ca", 0.1284, 0.6622, 0.825], ["O", 0.1252, 0.2626, 0.4536], ["Ca", 0.9698, 0.609, 0.5962], ["O", 0.8208, 0.3474, 0.4043], ["Sc", 0.3758, 0.0603, 0.4124], ["O", 0.0383, 0.842, 0.213], ["O", 0.2732, 0.2861, 0.7652], ["O", 0.3592, 0.7748, 0.5711], ["Sc", 0.7594, 0.3181, 0.0199], ["Ca", 0.1855, 0.1526, 0.6302], ["O", 0.3817, 0.9131, 0.2931], ["Ca", 0.2539, 0.6016, 0.4948], ["O", 0.0075, 0.0587, 0.5565], ["O", 0.8488, 0.0001, 0.7928]]}, "structure_after_r2scan": {"lattice_angstrom": [[11.583, -0.128, 0.041], [-0.128, 11.681, -0.197], [0.041, -0.197, 11.566]], "sites_fractional": [["O", 0.0121, 0.4808, 0.8568], ["O", 0.424, 0.5263, 0.039], ["O", 0.8265, 0.4642, 0.0403], ["Sc", 0.8771, 0.7827, 0.1413], ["O", 0.5893, 0.7643, 0.3863], ["O", 0.8891, 0.6666, 0.2731], ["Sc", 0.0568, 0.9985, 0.1163], ["Sc", 0.6899, 0.5942, 0.7222], ["Ca", 0.747, 0.0257, 0.1425], ["O", 0.1986, 0.3266, 0.0164], ["Ca", 0.4075, 0.6627, 0.9106], ["O", 0.6276, 0.571, 0.2307], ["O", 0.5959, 0.0128, 0.0307], ["Sc", 0.8769, 0.5747, 0.914], ["Sc", 0.4175, 0.9188, 0.6604], ["O", 0.7509, 0.8628, 0.2455], ["Ca", 0.4239, 0.9516, 0.1137], ["Sc", 0.2033, 0.9057, 0.2871], ["O", 0.961, 0.7979, 0.5289], ["O", 0.5907, 0.6483, 0.8468], ["Ca", 0.8279, 0.146, 0.49], ["Ca", 0.4561, 0.3123, 0.6195], ["Ca", 0.1603, 0.7455, 0.0679], ["Sc", 0.9222, 0.9336, 0.6289], ["O", 0.7434, 0.7084, 0.0546], ["O", 0.689, 0.1312, 0.3339], ["Ca", 0.2167, 0.9501, 0.8825], ["O", 0.323, 0.1248, 0.9624], ["O", 0.0461, 0.8545, 0.7611], ["O", 0.8982, 0.9308, 0.0373], ["Ca", 0.7973, 0.7544, 0.4277], ["O", 0.9477, 0.4169, 0.5981], ["O", 0.2188, 0.9254, 0.0997], ["O", 0.778, 0.2617, 0.6433], ["Sc", 0.916, 0.1168, 0.9054], ["O", 0.1482, 0.0826, 0.2403], ["Ca", 0.6278, 0.8323, 0.9334], ["O", 0.6104, 0.4383, 0.6553], ["O", 0.0268, 0.2166, 0.8005], ["Ca", 0.502, 0.1118, 0.8994], ["O", 0.8581, 0.1788, 0.0755], ["O", 0.7685, 0.966, 0.5495], ["O", 0.2094, 0.0015, 0.4402], ["Sc", 0.6651, 0.3221, 0.7766], ["Ca", 0.6794, 0.0464, 0.7069], ["Ca", 0.5616, 0.5491, 0.4143], ["Ca", 0.3726, 0.3864, 0.9261], ["O", 0.8043, 0.2451, 0.8643], ["O", 0.4327, 0.1433, 0.2637], ["O", 0.9705, 0.3715, 0.2427], ["Sc", 0.2091, 0.4468, 0.7062], ["O", 0.4832, 0.9716, 0.5088], ["Ca", 0.6434, 0.9558, 0.4001], ["Sc", 0.5728, 0.247, 0.2963], ["O", 0.3945, 0.6192, 0.3717], ["O", 0.1433, 0.5943, 0.1757], ["Sc", 0.6231, 0.7371, 0.2008], ["Sc", 0.7728, 0.41, 0.5584], ["O", 0.3069, 0.4366, 0.5615], ["O", 0.5355, 0.9369, 0.7854], ["Sc", 0.8523, 0.2441, 0.2485], ["Sc", 0.0612, 0.673, 0.3085], ["Ca", 0.2753, 0.2062, 0.1524], ["Ca", 0.0589, 0.4374, 0.0823], ["O", 0.0777, 0.0745, 0.9641], ["O", 0.3454, 0.1913, 0.5109], ["O", 0.5075, 0.3531, 0.4164], ["O", 0.9264, 0.1152, 0.3211], ["O", 0.6958, 0.316, 0.1897], ["Sc", 0.9239, 0.3471, 0.7604], ["O", 0.7868, 0.4707, 0.7903], ["Ca", 0.8026, 0.4956, 0.2372], ["Sc", 0.9189, 0.8359, 0.8714], ["O", 0.2867, 0.3653, 0.2617], ["O", 0.5077, 0.7775, 0.0827], ["Sc", 0.4164, 0.7842, 0.4134], ["O", 0.27, 0.9911, 0.6988], ["O", 0.755, 0.5903, 0.5422], ["O", 0.8352, 0.6996, 0.7883], ["Sc", 0.1816, 0.2101, 0.8969], ["Sc", 0.3133, 0.3318, 0.4196], ["O", 0.0602, 0.5525, 0.4263], ["O", 0.5953, 0.3429, 0.9422], ["Ca", 0.1628, 0.8579, 0.5734], ["O", 0.9855, 0.7099, 0.9782], ["Sc", 0.0778, 0.1132, 0.397], ["O", 0.1388, 0.5972, 0.6547], ["O", 0.2903, 0.5267, 0.8269], ["O", 0.1958, 0.7654, 0.3845], ["O", 0.2608, 0.7745, 0.9084], ["O", 0.5555, 0.1954, 0.7355], ["Ca", 0.3324, 0.5362, 0.2039], ["Ca", 0.612, 0.539, 0.026], ["Sc", 0.0082, 0.3924, 0.4198], ["Ca", 0.1321, 0.6607, 0.8275], ["O", 0.1262, 0.2718, 0.4517], ["Ca", 0.9595, 0.6189, 0.604], ["O", 0.8234, 0.3453, 0.4069], ["Sc", 0.3775, 0.0586, 0.4084], ["O", 0.0439, 0.8395, 0.2119], ["O", 0.2653, 0.2873, 0.7606], ["O", 0.3518, 0.7783, 0.5772], ["Sc", 0.7476, 0.3089, 0.0214], ["Ca", 0.1896, 0.1507, 0.6267], ["O", 0.3789, 0.9061, 0.2967], ["Ca", 0.2474, 0.6076, 0.5001], ["O", 0.0076, 0.0619, 0.5577], ["O", 0.8456, 0.9839, 0.7988]]}, "run_times": ["r²SCAN and HSE06 on the channel's crystal in our DFT code (8 atoms): 40 s on 16 vCPUs (AMD EPYC).", "melt and quench of the insulator on the channel with PET-MAD, 10 runs (230 atoms): 980 to 1,509 s each on 16 vCPUs (AMD EPYC, Intel Xeon).", "r²SCAN relaxation of the stack in our DFT code, 10 runs (230 atoms): 177 to 952 s each on 16 vCPUs (AMD EPYC, Intel Xeon).", "melt, quench and vibrations of the glass with PET-MAD, on its energy's gradient, 6 runs (108 atoms): 1,648 to 3,803 s each on 4 vCPUs (AMD EPYC, Intel Xeon).", "r²SCAN relaxation of the glass in our DFT code, 6 runs (108 atoms): 116 to 347 s each on 16 vCPUs (AMD EPYC, Intel Xeon).", "levels of the glass in our DFT code, once with HSE06 and twice with dielectric-dependent PBE0, 6 runs (108 atoms): 269 to 684 s each on 16 vCPUs (AMD EPYC, Intel Xeon)."]}